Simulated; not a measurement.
{"step": "BHBr* → BH* + Br*", "face": "W(110)", "about": "Part of a network of reactions for the thermal atomic layer deposition of W on itself. The slab was cut from the crystal at rev-vdW-DF2's lattice (a = 3.172 Å), and is 6.7 Å thick, with its lowest 50% of atoms held. In rev-vdW-DF2's tests of this slab with Cl, CO and an adatom, a finer k-mesh than the energies' moved an energy of adsorption by up to 0.04 eV (2.1%), a wider cell (where the site was the same) by 0.010 eV (0.5%), and more held layers by 0.02 eV (0.8%), where the percentages are of those energies' mean size.", "method": "Plane-wave PAW DFT in our DFT code. rev-vdW-DF2 made the structures and vibrations, from starts that learned potentials proposed, and r²SCAN+rVV10, optB88-vdW and RPBE are single points on those structures. optB88-vdW is close kin to rev-vdW-DF2, so their agreement shows little, and RPBE has no dispersion, so it binds large fragments too weakly. A star marks what is adsorbed. Each fragment is alone in its cell on a clean face, where a film that grows is crowded and rough. Energies are electronic, with no zero-point energy unless they say so. The slab is W64, with its lowest 32 atoms held, in a cell of 1.14 nm² by 22.5 Å, with a dipole correction. Its k-mesh is 3×3 for structures and 3×3 for energies, which are extrapolated from a Gaussian smearing of 0.2 eV. Each energy had a search for lower electronic states. rev-vdW-DF2's also tested for a magnet, and the other methods have spin only where it found one. Wavenumbers are with the slab held still, so by the reduced mass the stretch of a bond to one of its atoms is too low, by up to about half where that atom is much the lighter. Reactants and products are each at their lowest found, and apart, from runs that aren't among those timed here. Atoms count as bonded within 1.22 times the sum of their covalent radii plus 0.1 Å, and hollows of different stacking aren't told apart.", "search": "The learned potential PET-MAD began 18 scans and 40 guesses with the bonds half made, and refined the lowest, which it also tried at 24 other places. Another learned potential climbed from 32 copies of the lowest tops. DFT tried 3 of the lowest paths, and a lower one may exist. Moves between sites and conformers are taken to be faster than the step. One calculator jumped between all these structures, which is the likely cause of any warning on its trajectory's energy.", "known_errors": ["Against 15 barriers of small molecules on Ru, Rh, Ir and NiAl, derived from measurements (three are those of functionals that match molecular beams, one of them RPBE), the mean absolute error was 0.41 eV (46% of the mean size) in rev-vdW-DF2, 0.50 (55%) in r²SCAN+rVV10, 0.35 (39%) in optB88-vdW and 0.16 (18%) in RPBE. On average rev-vdW-DF2 put the 7 from the gas 0.56 eV (77%) too low, the 5 splittings on the surface 0.29 eV (31%) too low and the 3 recombinations 0.28 eV (22%) too high. In rev-vdW-DF2, 29 differences between them of over 0.2 eV (0.87 on average) were 58% off, and 86% had the right sign. So rev-vdW-DF2 missed our pass mark (0.2 eV and 25%, with differences under 50% off and 85% right in sign). RPBE met it. Trends between faces are barely tested. No measured case had a halogen, a precursor or a large ligand, or was on Mo or a silicide.", "A random 162 steps were searched again on PET-MAD alone, about three times as hard and from another seed. In rev-vdW-DF2 its top was over 0.1 eV lower (about 14% of a typical barrier) in 24, and that much higher in 11. Only 10 of the lower ones were converged saddles that lead to the products, and those were at most 0.5 eV lower.", "As a test of the program alone, VASP made r²SCAN+rVV10 single points on the same structures for 1099 steps of smaller fragments without spin. Its barriers differed from our DFT code's by a mean 0.004 eV (0.6% of their mean size), and by at most 0.03."], "outcome": "The top is a saddle that was converged on DFT's forces, with a negative curvature along its mode. DFT relaxations from its two sides gave the structures before and after it. Those could stop at 0.05 eV/Å, so either may be a shelf and no true minimum.", "top_above_the_reactants_eV": {"rev-vdW-DF2": 0.2, "r²SCAN+rVV10": 0.17, "optB88-vdW": 0.23, "RPBE": 0.32, "range": "0.15 eV, 65% of their mean size (0.06 eV without RPBE)"}, "reaction_energy_eV": {"rev-vdW-DF2": -0.92, "r²SCAN+rVV10": -1.02, "optB88-vdW": -0.93, "RPBE": -0.81, "range": "0.21 eV, 23% of their mean size (0.10 eV without RPBE)", "signs": "agree"}, "rates": {"about": "By transition-state theory, at kT/h over the highest in free energy of the top and the two sides, with no tunnelling, diffusion or count of equivalent paths. Where two fragments meet, a constant is per site, and is to be multiplied by both coverages. The adsorbate's atoms vibrate harmonically on a rigid slab, with imaginary modes and those under 50 cm⁻¹ raised to that, which understates the entropy of what is loosely bound.", "°C": [200, 300, 400], "forward": {"rev-vdW-DF2_zero_point_change_to_the_top_eV": -0.03, "rev-vdW-DF2_prefactor_over_the_top_at_300_°C_per_s": "2.7e+12", "log10_rate_constant_per_s": {"rev-vdW-DF2": [10.6, 10.9, 11.2], "r²SCAN+rVV10": [10.8, 11.1, 11.3], "optB88-vdW": [10.3, 10.7, 11.0], "RPBE": [9.3, 9.9, 10.3], "range": [1.5, 1.2, 1.0], "range_without_RPBE": [0.5, 0.4, 0.3]}}, "backward": {"rev-vdW-DF2_zero_point_change_to_the_top_eV": -0.01, "rev-vdW-DF2_prefactor_over_the_top_at_300_°C_per_s": "5.9e+12", "log10_rate_constant_per_s": {"rev-vdW-DF2": [0.9, 3.0, 4.4], "r²SCAN+rVV10": [0.2, 2.4, 3.9], "optB88-vdW": [0.5, 2.7, 4.2], "RPBE": [0.8, 2.9, 4.3], "range": [0.7, 0.6, 0.5], "range_without_RPBE": [0.7, 0.6, 0.5]}}}, "in_rev-vdW-DF2": {"apart": {"BHBr*": "B to 4 W; H to 1 W; Br to 1 W", "BH*": "B to 4 W", "Br*": "Br to 3 W"}, "along_the_path": {"before": {"eV_against_the_top_on_the_structures_mesh": -0.21, "parting_B1–Br3_Å": 1.99, "bonded": "B to 4 W; H to 1 W; Br to 1 W"}, "top": {"eV_against_the_top_on_the_structures_mesh": 0.0, "parting_B1–Br3_Å": 2.24, "bonded": "B to 3 W; H to 1 W; Br to 2 W"}, "after": {"eV_against_the_top_on_the_structures_mesh": -0.49, "parting_B1–Br3_Å": 3.09, "bonded": "B to 3 W; H to 1 W; Br to 3 W"}}, "at_the_top": {"bonds_to_the_slab_Å": {"B1–W(s)": [2.15, 2.21, 2.44], "H2–W(s)": [2.06], "Br3–W(s)": [2.79, 2.85]}, "own_bonds_Å": {"B1–H2": 1.26, "B1–Br3": 2.24}, "bader_charge_e": -0.88, "bader_charges_e": {"B1": 0.02, "H2": -0.51, "Br3": -0.39}, "work_function_eV": {"clean": 5.02, "with_it": 4.78}, "d_band_centre_of_the_bonded_atoms_when_clean_eV": 0.0, "largest_move_of_a_slab_atom_Å": 0.08, "wavenumbers_cm-1": "112i 52 80 158 439 471 517 893 2140", "structure_Å": "B1 0.00 0.00 1.43; H2 -0.53 -0.99 1.99; Br3 1.98 0.19 2.46; W(s) -0.72 -1.42 -0.01; W(s) -1.59 1.26 0.06; W(s) 1.14 1.30 0.05; W(s) 2.07 -1.35 0.05"}}, "run_times": ["a search for a fragment's poses with the learned potential PET-MAD (67 atoms): 160 s on 16 vCPUs (Intel Xeon).", "a search for a step's saddles with the learned potential PET-MAD (67 atoms): 717 s on 16 vCPUs (AMD EPYC).", "rev-vdW-DF2 search for a saddle and its ends in our DFT code, with the learned potential PET-MAD choosing the steps, 2 runs (67 atoms): 1,122 to 1,156 s each on 16 vCPUs (Intel Xeon).", "rev-vdW-DF2 relaxation of a slab in our DFT code (64 atoms): 78 s on 16 vCPUs (Intel Xeon).", "rev-vdW-DF2 single point on a slab in our DFT code, with a search for lower electronic states, 3 runs (64 to 67 atoms): 35 to 348 s each on 16 vCPUs (AMD EPYC).", "r²SCAN+rVV10 single point on a slab in our DFT code, with a search for lower electronic states, 2 runs (64 to 67 atoms): 196 to 302 s each on 16 vCPUs (Intel Xeon).", "optB88-vdW single point on a slab in our DFT code, with a search for lower electronic states, 2 runs (64 to 67 atoms): 75 to 84 s each on 16 vCPUs (AMD EPYC).", "RPBE single point on a slab in our DFT code, with a search for lower electronic states, 2 runs (64 to 67 atoms): 36 to 40 s each on 16 vCPUs (AMD EPYC).", "searches for saddles and their ends with a learned potential, and not DFT (67 atoms): 13 s on one shared H100.", "rev-vdW-DF2 force constants of an adsorbate by finite differences in our DFT code (67 atoms): 1,481 s on 16 vCPUs (Intel Xeon)."]}